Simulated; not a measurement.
{"formula": "Sn2P2O7", "space_group": "P-1", "property": "Seebeck coefficient against doping and temperature", "of": {"carriers": "holes"}, "method": {"name": "Boltzmann equation at a constant relaxation time, on HSE06's bands with spin–orbit coupling, as our own script fitted them to its levels and r²SCAN's", "program": "The DFT code and BoltzTraP2 26.3.1", "known_error": "In our only tests with gaps over 1 eV in r²SCAN, on three oxides and TiCoSb, whose gaps reach 2.2 eV, it fell short of all 14 measured coefficients, typically by a third. Our checks add no k-points between the lines that a note describes, so a value can occasionally be off by several times what they show, above all where many bands cross near an edge, as in a supercell."}, "notes": ["Each mass is that of one parabolic band with as many holes and the same conductivity or Seebeck coefficient.", "The values without an axis are for grains of all orientations side by side. In so low a symmetry the axes are the conductivity's principal ones, which are found anew at each doping and temperature.", "While one sign of carrier conducts, the coefficient depends on how the relaxation time changes with energy, and not on its length. The second set of values has scattering in proportion to the density of states, which in doped crystals missed measurements by more, nearly always falling short, and sometimes had the wrong sign.", "The highest power factor is sought among the dopings of 10¹⁷ to 10²¹ per cm³ that give the coefficient the carriers' own sign, and leave the Fermi level within 0.5 eV of the gap.", "Doping only moves the Fermi level in the static crystal's bands, which is crude at 10²¹ per cm³. Phonon drag and polarons are left out, and whether the crystal can be so doped or so heated isn't calculated.", "The remaining notes are on the crystal's structure and ground state.", "The gap in r²SCAN is typically 20 to 30% too narrow, by our tests."], "caution": "Some of these results are doubtful; see the notes after them.", "values": {"net_doping_per_cm3": [1e+18, 1e+19, 1e+20, 1e+21], "seebeck_coefficient_microvolt_per_K": {"300 K": [677, 479, 280, 74], "600 K": [724, 526, 327, 130], "900 K": [763, 564, 366, 172]}, "seebeck_coefficient_with_scattering_by_density_of_states_microvolt_per_K": {"300 K": [669, 471, 277, 107], "600 K": [737, 539, 341, 144], "900 K": [769, 571, 372, 174]}, "seebeck_coefficient_by_axis_microvolt_per_K": {"best conducting": {"300 K": [676, 478, 279, 73], "600 K": [729, 530, 332, 143], "900 K": [776, 577, 380, 192]}, "second": {"300 K": [680, 482, 283, 75], "600 K": [714, 515, 316, 106], "900 K": [741, 542, 343, 144]}, "third": {"300 K": [672, 474, 276, 77], "600 K": [743, 545, 346, 148], "900 K": [772, 573, 374, 166]}}, "conductivity_over_relaxation_time_1e18_per_ohm_m_s": {"300 K": [0.0035, 0.035, 0.34, 2.3], "600 K": [0.0022, 0.022, 0.21, 1.7], "900 K": [0.0017, 0.017, 0.17, 1.5]}, "conductivity_over_relaxation_time_by_axis_1e18_per_ohm_m_s": {"best conducting": {"300 K": [0.0052, 0.052, 0.5, 3.4], "600 K": [0.0032, 0.032, 0.31, 2.6], "900 K": [0.0027, 0.027, 0.27, 2.5]}, "second": {"300 K": [0.0042, 0.042, 0.4, 2.9], "600 K": [0.0025, 0.025, 0.25, 1.9], "900 K": [0.0019, 0.019, 0.18, 1.5]}, "third": {"300 K": [0.0012, 0.012, 0.11, 0.74], "600 K": [0.00076, 0.0076, 0.074, 0.61], "900 K": [0.00066, 0.0066, 0.065, 0.57]}}, "fermi_level_below_the_valence_band_top_eV": {"300 K": [-0.16, -0.1, -0.04, 0.04], "600 K": [-0.36, -0.24, -0.12, 0.02], "900 K": [-0.57, -0.39, -0.21, -0.01]}, "conductivity_mass_in_electron_masses": {"300 K": [8.0, 8.0, 8.3, 12], "600 K": [13, 13, 13, 17], "900 K": [16, 16, 16, 19]}, "seebeck_mass_in_electron_masses": {"300 K": [4.2, 4.1, 4.0, 2.6], "600 K": [3.0, 3.0, 2.9, 2.5], "900 K": [2.7, 2.7, 2.7, 2.5]}, "highest_power_factor_over_relaxation_time_1e10_W_per_m_K2_s": {"300 K": 3.2, "600 K": 3.4, "900 K": 4.5}, "doping_at_that_power_factor_per_cm3": {"300 K": 3e+20, "600 K": 5e+20, "900 K": 9e+20}, "seebeck_coefficient_at_that_power_factor_microvolt_per_K": {"300 K": 197, "600 K": 194, "900 K": 182}, "gap_of_these_bands_eV": 4.43}, "structure": {"cell": {"a": 5.32, "b": 11.554, "c": 11.699, "alpha": 99.82, "beta": 98.19, "gamma": 97.97}, "sites": [["Sn", "2i", 0.1549, 0.341, 0.4662], ["Sn", "2i", 0.2294, 0.8631, 0.9698], ["Sn", "2i", 0.2854, 0.0053, 0.6444], ["Sn", "2i", 0.3113, 0.5584, 0.1297], ["P", "2i", 0.1824, 0.2161, 0.8473], ["P", "2i", 0.1961, 0.7642, 0.3496], ["P", "2i", 0.2974, 0.62, 0.7626], ["P", "2i", 0.303, 0.1727, 0.2395], ["O", "2i", 0.0345, 0.7678, 0.0833], ["O", "2i", 0.0937, 0.2531, 0.7226], ["O", "2i", 0.1344, 0.5979, 0.6403], ["O", "2i", 0.1349, 0.1791, 0.3353], ["O", "2i", 0.1514, 0.1249, 0.1167], ["O", "2i", 0.1534, 0.7593, 0.4752], ["O", "2i", 0.1817, 0.6939, 0.8545], ["O", "2i", 0.2295, 0.0882, 0.8171], ["O", "2i", 0.3335, 0.8847, 0.3389], ["O", "2i", 0.3196, 0.6602, 0.2996], ["O", "2i", 0.3533, 0.5035, 0.7947], ["O", "2i", 0.429, 0.3009, 0.9056], ["O", "2i", 0.4217, 0.3105, 0.2458], ["O", "2i", 0.4695, 0.8913, 0.7382]], "relaxed_in": "r²SCAN", "starting_structure": "a measured one from the Crystallography Open Database"}, "ground_state": {"method": "r²SCAN", "program": "dft", "energy_above_hull_meV_per_atom": 0, "magnetic_order": "none"}, "notes_on_the_results": {"notes": ["The holes are so heavy that they may hop rather than move in bands, which the calculation assumes.", "The bands are r²SCAN's, corrected by a fit to HSE06's own levels at 34 k-points. Near the edges the fit misses a point that is left out of it by about 2 meV, on average.", "The bands have a gap of 4.43 eV, against a gap of 3.77 eV in r²SCAN with spin–orbit coupling.", "Within 0.3 eV of their top, the valence bands have maxima at a point near k = (0.26, 0.28, −0.58) (2 valleys) and at the zone-boundary point k = (0, 0.5, −0.5) (one valley, 0.16 eV lower). Here k is in the reciprocal axes of the conventional cell. Valleys with a barrier of under 15 meV between them count as one. Where two bands cross, the interpolation can make the crossing look like a valley.", "The sums count the calculated bands' states within 1.2 eV of the band edges, with BoltzTraP2's limit on the Fermi function's argument (fd._FD_XMAX) set to 60. For the second set, our script finds the mean squared velocity at each energy in bins of 0.005 meV, on up to eight randomly shifted k-meshes.", "BoltzTraP2 interpolated the bands from 381 k-points that symmetry leaves distinct, and misses further points near the edges by about 1 meV. The crystal's lattice planes lie up to 11.4 Å apart, so each k-point near a band edge was put on a line of 12 across the zone, at right angles to those planes. As a check, the sums were repeated with lines of half as many, and with a Fourier series that is smoother from one line to the next, each time with other random shifts. That changes the given tables of Seebeck coefficients and conductivities by 3% or less, with a coefficient's size taken as at least 86 μV/K and at most 500."]}, "run_times": {"this_property": ["r²SCAN+SOC single point with band energies, 6 runs (44 atoms, 16 k-points): from 49 s (bands at 4 k-points) to 3.6 min (bands at 43 k-points) on 16 vCPUs (Intel Xeon), summing to 12 min.", "Gaussian-process model of a hybrid's correction to the bands, 3 runs: 1 to 2 s each on 4 vCPUs (AMD EPYC), summing to 4 s.", "HSE06+SOC single point with band energies, 5 runs (44 atoms, 6 k-points, bands at 6 k-points, light settings): 4.1 to 4.9 min each on 32 vCPUs (Intel Xeon), summing to 23 min.", "r²SCAN+SOC single point with band energies, 6 runs (44 atoms, 16 k-points): from 2.2 min (bands at 42 k-points) to 4.8 min (bands at 43 k-points) on 16 vCPUs (Intel Xeon), summing to 21 min.", "BoltzTraP2, band interpolation and Boltzmann transport, 3 runs (44 atoms, 14 bands): from 16 s to 20 s (both of those: 381 irreducible k-points) on 4 vCPUs (AMD EPYC), summing to 53 s.", "BoltzTraP2, band interpolation and search for valleys (44 atoms, 14 bands, 134 irreducible k-points): 3 s on 4 vCPUs (AMD EPYC).", "Together these used 21 vCPU-hours."]}}